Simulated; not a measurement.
{"material": "amorphous C₄₅N₂₆Si₂₁H₈ at 2.887 g/cm³", "family": "covalent amorphous films", "design": {"base": "C", "second": "H", "second_percent": 8, "third": "Si", "third_percent": 21, "fourth": "N", "fourth_percent": 26, "packing": 94}, "nominal_atomic_percent": {"C": 45.0, "H": 8.0, "N": 26.0, "Si": 21.0}, "method": "One cell of this glass, which learned potentials quenched from the melt and DFT then relaxed. One cell's values scatter about the glass's. Springs hindered gas molecules from forming while it was hot, and where there is Si they also hinder any O from bonding to C or H. The density is an input. So fast a quench leaves far more dangling bonds than a real film has, and the composition may really crystallise or unmix. VASP then calculated the cells in r²SCAN+rVV10 at one k-point, without spin. A cell counts as relaxed if no force is over 0.15 eV/Å. A learned potential proposes how the ions follow a strain or a field, and directions in which it slides are pinned. That can leave one cell's modulus a fifth too high. The moduli are Voigt's averages, an upper bound. Neighbours are counted within 0.4 Å of the sum of their covalent radii but not across four-membered rings, and their means are over the atoms other than hydrogen. The mean bond length averages each kind of bond's median, and leaves out bonds to hydrogen. The formation energy is from the elements' crystals and molecules, whose runs had their own cutoff and k-meshes, with no correction. The electrons' responses are plain r²SCAN's. The spectrum is of independent electrons on a finer mesh, with the empty bands raised by HSE06's shift. The index is at 633 nm, from ε∞ in a finite field, with that spectrum's dispersion. A defect's absorption can pull a cell's index below √ε∞.", "check_against_measurements": {"summary": "Against measurements on deposited films, at their measured densities, this method's mean error, and its root-mean-square error in a change, were: Young's modulus 15% high and 31% (9 cases, and 4 with no value); index 31% high and 76% (10 cases, and 7 with no value); dielectric constant κ 4% low and 23% (13 cases, and 1 with no value). Over amorphous materials of all sorts, they were 1% high and 2% for 50 bond lengths, and 1% high and 13% for 53 coordination numbers. The index did no better than predicting no change. No formation energy or thermal conductivity was compared.", "properties": {"Young's modulus": {"bar": "missed, with an error in a change of 31%, against a bar of 22% and 143% for predicting no change", "least_change_taken_as_resolved": "37%"}, "dielectric constant κ": {"bar": "missed, with an error in a change of 23%, against a bar of 15% and 40% for predicting no change", "least_change_taken_as_resolved": "27%"}, "mean bond length": {"bar": "missed, with an error in a change of 2.7% among films, against a bar of 2% and 22% for predicting no change", "least_change_taken_as_resolved": "4%"}, "mean coordination number": {"bar": "missed, with an error in a change of 13% (15% among films), against a bar of 10% and 69% for predicting no change", "least_change_taken_as_resolved": "17%"}}, "failed": {"refractive index": "an error in a change of 76%, against a bar of 3.5% and 18% for predicting no change"}}, "caution": "Some of these results are doubtful; see the notes after them.", "atoms_in_the_cell": {"C": 48, "H": 9, "N": 27, "Si": 22}, "density_g_per_cm3": 2.887, "youngs_modulus_gpa": 283.562, "mean_coordination": 3.412, "mean_bond_length_angstrom": 1.633, "formation_energy_ev_per_atom": -0.167, "pressure_gpa": 6.043, "bulk_modulus_gpa": 198.793, "shear_modulus_gpa": 112.323, "hse06_gap_between_levels_at_gamma_ev": 0.325, "failures": ["It gave no response to a field. Its gap in r²SCAN is under 0.25 eV, which is too narrow for a finite field."], "structure_from_the_learned_potential": {"cubic_cell_side_angstrom": 9.69, "positions_angstrom": {"C": [[4.203, 6.338, 2.849], [2.38, 2.416, 8.152], [1.761, 8.239, 9.664], [7.81, 6.332, 3.668], [1.461, 5.82, 2.898], [8.398, 7.204, 2.654], [8.33, 4.253, 4.765], [4.451, 4.756, 4.819], [9.634, 6.723, 0.642], [3.618, 5.617, 3.968], [5.984, 5.209, 4.884], [5.115, 0.087, 3.259], [7.417, 8.231, 2.295], [0.366, 0.893, 2.146], [7.655, 9.545, 2.622], [1.006, 0.529, 8.545], [2.461, 9.206, 1.053], [6.55, 2.606, 4.871], [2.26, 5.465, 4.018], [6.986, 1.847, 3.691], [1.558, 4.783, 5.114], [8.956, 6.073, 1.741], [2.853, 0.769, 0.337], [5.592, 6.781, 2.927], [4.288, 3.344, 4.458], [5.029, 2.39, 5.265], [0.66, 9.005, 9.039], [8.079, 9.357, 8.176], [1.374, 9.472, 2.229], [6.48, 6.082, 3.759], [1.977, 6.677, 1.937], [0.113, 5.244, 2.719], [0.946, 3.577, 4.77], [6.607, 0.429, 3.555], [6.047, 7.892, 2.248], [8.702, 7.253, 9.337], [3.277, 7.159, 2.111], [8.703, 0.819, 2.464], [6.958, 4.043, 4.955], [8.039, 2.073, 2.839], [1.216, 7.118, 0.796], [9.281, 3.257, 5.022], [8.86, 5.438, 4.097], [2.15, 1.187, 8.936], [0.72, 7.266, 6.435], [5.077, 9.0, 1.946], [9.031, 8.611, 8.909], [3.725, 8.371, 1.447]], "H": [[0.321, 1.012, 7.881], [6.777, 9.591, 4.493], [8.091, 5.515, 1.401], [7.68, 7.255, 0.042], [4.719, 9.157, 4.066], [4.512, 0.984, 3.211], [9.288, 7.691, 3.05], [1.449, 2.54, 7.566], [9.56, 5.973, 4.734]], "N": [[1.034, 2.16, 2.307], [6.759, 1.593, 0.321], [4.021, 1.47, 0.733], [6.826, 6.234, 7.53], [3.395, 2.331, 7.143], [4.25, 6.758, 6.668], [2.144, 1.097, 4.896], [2.793, 7.821, 8.65], [5.094, 6.14, 9.683], [9.076, 7.431, 6.439], [8.443, 2.42, 7.609], [5.339, 8.947, 8.924], [2.426, 5.062, 7.807], [1.431, 8.885, 3.364], [3.99, 9.411, 6.495], [6.04, 1.324, 7.455], [5.434, 3.791, 1.597], [5.098, 4.215, 7.718], [6.483, 8.423, 6.1], [0.479, 3.777, 0.026], [7.39, 4.267, 9.358], [8.212, 3.201, 2.043], [9.368, 5.01, 7.449], [9.078, 0.321, 5.51], [3.087, 4.19, 0.872], [3.493, 2.92, 3.348], [1.584, 8.214, 6.027]], "Si": [[0.161, 3.596, 1.737], [2.153, 3.959, 9.142], [6.121, 5.192, 8.641], [4.455, 5.196, 1.251], [3.854, 5.057, 6.816], [5.453, 0.457, 0.512], [3.096, 8.058, 6.956], [8.887, 3.797, 8.525], [4.317, 7.684, 9.46], [6.894, 3.206, 0.947], [7.452, 1.271, 8.443], [5.052, 2.657, 7.098], [1.158, 5.458, 6.76], [1.001, 9.516, 4.93], [3.56, 1.22, 5.838], [5.933, 6.755, 6.176], [1.914, 2.405, 3.793], [5.541, 9.392, 7.262], [8.139, 8.888, 6.461], [3.949, 2.898, 1.66], [8.413, 1.954, 5.868], [8.462, 6.397, 7.699]]}}, "structure_relaxed_by_dft": {"cubic_cell_side_angstrom": 9.69, "positions_angstrom": {"C": [[4.252, 6.382, 2.824], [2.342, 2.427, 8.122], [1.747, 8.253, 0.005], [7.88, 6.383, 3.718], [1.515, 5.8, 2.934], [8.45, 7.236, 2.658], [8.431, 4.291, 4.835], [4.646, 4.662, 4.53], [9.642, 6.701, 0.649], [3.719, 5.536, 3.848], [6.048, 5.161, 4.801], [5.145, 0.079, 3.236], [7.456, 8.24, 2.268], [0.403, 0.935, 2.151], [7.69, 9.563, 2.59], [0.969, 0.535, 8.56], [2.465, 9.223, 1.049], [6.681, 2.541, 4.93], [2.338, 5.472, 4.043], [7.011, 1.846, 3.669], [1.854, 4.846, 5.299], [8.979, 6.072, 1.774], [2.848, 0.795, 0.325], [5.652, 6.767, 2.873], [4.43, 3.293, 4.37], [5.119, 2.345, 5.263], [0.623, 9.01, 9.083], [8.049, 9.332, 8.182], [1.376, 9.507, 2.246], [6.556, 6.089, 3.737], [2.018, 6.648, 1.929], [0.139, 5.255, 2.766], [1.131, 3.579, 5.0], [6.631, 0.423, 3.534], [6.094, 7.892, 2.202], [8.681, 7.239, 9.365], [3.304, 7.171, 2.103], [8.73, 0.835, 2.431], [7.063, 4.041, 4.952], [8.028, 2.076, 2.786], [1.227, 7.108, 0.808], [9.425, 3.312, 5.108], [8.948, 5.487, 4.144], [2.128, 1.201, 8.924], [0.633, 7.289, 6.493], [5.098, 8.992, 1.934], [9.017, 8.593, 8.931], [3.736, 8.388, 1.436]], "H": [[0.311, 0.998, 7.852], [6.811, 9.571, 4.46], [8.106, 5.503, 1.458], [7.672, 7.25, 0.119], [4.761, 9.143, 4.051], [4.526, 0.968, 3.195], [9.348, 7.739, 3.018], [1.397, 2.547, 7.555], [9.668, 6.032, 4.75]], "N": [[1.052, 2.22, 2.369], [6.757, 1.601, 0.321], [4.044, 1.471, 0.69], [6.727, 6.237, 7.503], [3.342, 2.354, 7.075], [4.114, 6.688, 6.555], [2.12, 1.013, 4.894], [2.764, 7.844, 8.643], [5.0, 6.11, 9.642], [8.984, 7.423, 6.428], [8.433, 2.432, 7.614], [5.313, 8.936, 8.918], [2.313, 5.113, 7.945], [1.405, 8.84, 3.343], [3.946, 9.389, 6.522], [6.014, 1.325, 7.483], [5.386, 3.779, 1.59], [4.973, 4.246, 7.601], [6.402, 8.413, 6.086], [0.41, 3.753, 0.044], [7.29, 4.269, 9.329], [8.205, 3.228, 2.031], [9.272, 5.036, 7.481], [9.029, 0.32, 5.509], [3.024, 4.149, 0.905], [3.502, 2.836, 3.371], [1.507, 8.209, 6.048]], "Si": [[0.162, 3.615, 1.763], [2.079, 3.952, 9.178], [6.004, 5.171, 8.574], [4.4, 5.169, 1.225], [3.56, 4.969, 6.713], [5.468, 0.449, 0.5], [3.041, 8.028, 6.938], [8.815, 3.81, 8.544], [4.287, 7.683, 9.44], [6.86, 3.22, 0.955], [7.447, 1.272, 8.443], [5.023, 2.659, 7.064], [1.081, 5.506, 6.856], [0.949, 9.477, 4.914], [3.547, 1.177, 5.811], [5.828, 6.735, 6.137], [1.926, 2.403, 3.889], [5.506, 9.393, 7.265], [8.063, 8.881, 6.44], [3.909, 2.859, 1.675], [8.441, 1.977, 5.87], [8.356, 6.423, 7.717]]}}, "notes_on_the_results": {"known_limit": "A later test found that the cells of amorphous C₄₅N₂₆Si₂₁H₈ at 2.887 g/cm³ (a packing of 94) have partly unmixed. On average, C is 71% of the atoms in a cell's richer half and 15% in the other, where a random mix would give about 53% and 37%. The means over the cells may therefore depend on their size, and needn't be a uniform film's. "}, "run_times": ["melt and quenches on learned NEPs in LAMMPS, and an anneal on PET-MAD-S 1.6, 6 runs (105 to 107 atoms): 4,920 to 5,346 s each on 4 vCPUs (AMD EPYC).", "r²SCAN+rVV10 relaxation in VASP, 5 runs (105 to 107 atoms): 411 to 790 s each on 16 vCPUs (AMD EPYC).", "r²SCAN response to a field in VASP, with no result, 2 runs: 41 to 53 s each on 16 vCPUs (AMD EPYC).", "r²SCAN+rVV10 elastic constants in VASP, 5 runs (105 to 107 atoms): 424 to 834 s each on 16 vCPUs (AMD EPYC, Intel Xeon).", "HSE06 levels in VASP, 3 runs (106 to 107 atoms): 57 to 464 s each on 16 vCPUs (AMD EPYC, Intel Xeon).", "r²SCAN optical spectrum in VASP, 3 runs (106 to 107 atoms): 314 to 411 s each on 16 vCPUs (AMD EPYC).", "r²SCAN response to a field in VASP (107 atoms): 775 s on 16 vCPUs (Intel Xeon).", "r²SCAN+rVV10 force constants in VASP (107 atoms): 541 s on 16 vCPUs (AMD EPYC)."]}